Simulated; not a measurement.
{"what": "Modifying a surface, as before an etch: added HCl, on bare α-Al₂O₃(0001)", "coverage": "14 HCl molecules in the cell, which is 10.2 per nm², or 2 for each (1×1) cell of the unreconstructed face", "series": "The coverage changes, through 1, 4, 7, 10, 14 and 21 in the cell.", "method": "Plane-wave PAW DFT in our DFT code, with a smooth cutoff centred on 570 eV, a Γ-centred 2×2 mesh, a dipole correction, and Gaussian smearing of 0.02 eV, extrapolated to zero. Slabs and gases were relaxed in r²SCAN+rVV10. RPBE, rev-vdW-DF2 and HSE06 are single points on the r²SCAN+rVV10 structures and lattice, and of those only rev-vdW-DF2 has dispersion. The cell keeps the untreated lattice, so a modified layer can be strained. Energies have no zero-point, thermal or spin–orbit terms, and none is a barrier. Each slab's energy had a search for lower electronic states, spin-polarised ones included (a lighter one in HSE06). Each gas is the lowest of a few shapes, in each functional's own lowest spin, which needn't be the measured ground state.", "starting_surface": "Al₅₆O₈₄, over 137.0 Å². The slab was cut from the bulk crystal, with 4 Al–O₃–Al layers, of which the lowest is held. Its back is bare and relaxed.", "search": "Basin hopping with short anneals, on the learned potentials PET-MAD-XS and PET-MAD-S (1.6), which have no spin, tried 39,942 structures, with the added atoms on the surface, in its bonds and beneath it. From the lowest, 200 more were tried on another learned potential. In at least one round the lowest there didn't count, as part of its layer had come off or stood too high. The lowest structures at a neighbouring coverage (after a further search) and with other added elements were also tried here, first on a learned potential. The surface's own atoms could move, but none was added or lost. A structure didn't count if a molecule had come off (but for a hydride that hydrogen bonds hold), if two like added atoms had bonded, if one lay among the held atoms, or if it stood over 6 Å above the starting top. DFT calculated 20 of them and relaxed 13, with PET-MAD-S choosing the optimiser's steps. The lowest in this cell needn't be the real surface's form, nor one that it can reach.", "known_errors": "This surface's values haven't been checked against measurements. On elemental metals, r²SCAN+rVV10 overbound 14 measured adatoms by a mean 12% of their bonds (0.41 eV), and RPBE erred by 5%. Against nine measured enthalpies of reactions among main-group gases, the bare electronic energies were off by a mean 2% (0.16 eV) in r²SCAN+rVV10, 8% in RPBE, 5% in rev-vdW-DF2 and 2% in HSE06. Against four of tungsten's fluorides, which also lack spin–orbit coupling, r²SCAN+rVV10 overbound by a mean 7% (0.9 eV). Removal energies haven't been checked against measurements, and aren't etch rates. They can jump by several eV between coverages, with how well the hole heals. Of about 1,600 whose remaining atoms another calculation also reached, a fifth were over 10% lower with the rest in its lowest known form. RPBE's removal energies can be far below the others'. In one test each on Si, TiN and HfO₂, relaxing the slabs in RPBE at its own volume raised them by 1, 5 and 19% (up to 0.65 eV), which closed under a fifth of that difference. A second search, twice as hard and from another seed, ended over 0.05 eV a cell above or below the first in 3 of 78 plain overlayers, and in 33 of 76 rebuilt layers. Those 33 differed by a median 3% of the mean reaction energy (0.04 eV), and four by over 10%. On the same structures and one k-point, VASP differed from our DFT code by a mean 0.7% in both 173 reaction energies (0.01 eV) and 100 removal energies (0.03 eV). Lower structures can still have been missed. A rebuilt layer's shift of levels depends on the structure that its search ended in, which all the methods share. In 76 such layers a second search moved it by a mean 22% (0.24 eV) in r²SCAN+rVV10, and by up to 2 eV, with a change of sign. It moved 78 plain overlayers' shifts by a mean 4%, and seven of those by 0.05 to 0.5 eV.", "lowest_structure_in_r²SCAN+rVV10": "Back bonds broken in the cell: 10. Added atoms that lie beneath a neighbour, other than H on N, O or a halogen: 4. Atoms other than H, N, O, S and halogens that lie over 1.2 Å from the starting places that they best match: 4 Al (up to 4.3 Å; 2 lifted by over 1.5 Å, and at most 4.1). Still whole: 1 of the 14 HCl. New bonds among the surface's own atoms: 4 Al–O.", "reaction_energies_eV (negative is downhill)": [{"reaction": "HCl(g) → HCl(surface, split or whole)", "mean_from_the_starting_surface": {"r²SCAN+rVV10": -1.28, "RPBE": -0.79, "rev-vdW-DF2": -1.16, "HSE06": -1.04}, "methods_on_its_sign": "they agree", "mean_from_10_to_14_in_the_cell": {"r²SCAN+rVV10": -0.54, "RPBE": 0.1, "rev-vdW-DF2": -0.44, "HSE06": -0.25}}], "taking_off_an_atom": {"about": "The energy to take one atom of the surface into the gas, alone or with ligands from within 5 Å. PET-MAD-S ranked up to 12 unlike atoms that have enough within that reach, mostly with only their own and the nearest others, and DFT relaxed what the easiest of those left behind. That had no further search, so each value is an upper bound on its reaction's energy in this cell. A lone atom was taken from a modified site. Bonds and moves are net changes, since a like atom can drop into the hole. Only these products were tried.", "from_this_surface": [{"leaves_as": "AlCl₃(g)", "its_unpaired_electrons_in_r²SCAN+rVV10": 0, "energy_eV": {"r²SCAN+rVV10": 1.25, "RPBE": 0.13, "rev-vdW-DF2": 1.09, "HSE06": 0.64}, "methods_on_the_sign": "they agree", "bonds_cut": {"Al–Cl": 1}, "its_ligands": "It had 3 of its 3 ligands already.", "atoms_tried": 7, "largest_move_of_the_rest_Å": 2.77}, {"leaves_as": "H₂O(g)", "its_unpaired_electrons_in_r²SCAN+rVV10": 0, "energy_eV": {"r²SCAN+rVV10": 1.98, "RPBE": 1.03, "rev-vdW-DF2": 1.8, "HSE06": 1.53}, "methods_on_the_sign": "they agree", "bonds_cut": {"Al–O": 2, "O–H": 1}, "net_bonds_gained_by_the_rest": {"Al–Cl": -1, "Al–O": -1}, "its_ligands": "It had 1 of its 2 ligands, and took 1 from other atoms.", "atoms_tried": 12, "largest_move_of_the_rest_Å": 1.96}]}, "the_modified_layer": {"about": "All in r²SCAN+rVV10, as means over each group. For the surface's own atoms, two numbers are the values before and after the modification. Bonds are judged by distance. A back bond joins two of the starting surface's atoms, other than H and terminal groups, and counts as broken once it's 25% longer or another atom has gone into it. ICOHP (more negative for a stronger covalent bond, and not a bond energy) and the bond order ICOBI come from our DFT code's own, still provisional projection, and compare only between bonds of the same elements. Bader's charges are left out where their basins are in doubt. Löwdin's depend on the projection, and show only trends.", "added_atoms": [{"atoms": "5 Cl, bonded to 1 Al", "height_over_those_Å": 1.53, "Bader_charge_e": -0.8, "Löwdin_charge_e": -0.29, "Cl–Al": {"length_Å": 2.133, "range_Å": [2.07, 2.21], "ICOHP_eV": -6.97, "ICOBI": 0.83}}, {"atoms": "4 Cl, bonded to 2 Al", "height_over_those_Å": 1.47, "Bader_charge_e": -0.83, "Löwdin_charge_e": -0.17, "Cl–Al": {"length_Å": 2.311, "range_Å": [2.15, 2.54], "ICOHP_eV": -4.72, "ICOBI": 0.54}}, {"atoms": "3 Cl, bonded to 1 Al, with at least one of those over 0.6 Å above it", "height_over_those_Å": -1.23, "Bader_charge_e": -0.82, "Löwdin_charge_e": -0.31, "Cl–Al": {"length_Å": 2.127, "ICOHP_eV": -6.61, "ICOBI": 0.78}}, {"atoms": "1 Cl, bonded to 1 H", "height_over_those_Å": 0.1, "Bader_charge_e": -0.38, "Löwdin_charge_e": -0.18, "Cl–H": {"length_Å": 1.312, "ICOHP_eV": -7.47, "ICOBI": 0.83}}, {"atoms": "1 Cl, bonded to 2 Al, with at least one of those over 0.6 Å above it", "height_over_those_Å": 0.06, "Bader_charge_e": -0.85, "Löwdin_charge_e": -0.2, "Cl–Al": {"length_Å": 2.349, "range_Å": [2.22, 2.48], "ICOHP_eV": -4.44, "ICOBI": 0.51}}, {"atoms": "13 H, bonded to 1 O", "height_over_those_Å": 0.65, "Bader_charge_e": 0.62, "Löwdin_charge_e": 0.39, "H–O": {"length_Å": 0.973, "ICOHP_eV": -9.16, "ICOBI": 0.75}}, {"atoms": "1 H, bonded to 1 Cl", "height_over_those_Å": -0.1, "Bader_charge_e": 0.36, "Löwdin_charge_e": 0.24, "H–Cl": {"length_Å": 1.312, "ICOHP_eV": -7.47, "ICOBI": 0.83}}], "lowest_and_highest_added_atom_over_the_starting_top_Å": [-0.22, 5.6], "mean_distance_to_the_nearest_like_added_atom_Å": {"H": 2.33, "Cl": 3.3}, "the_surface's_atoms": [{"atoms": "2 Al, bonded to 1 Cl of the added atoms", "rise_Å": 0.47, "Bader_charge_e": [2.55, 2.56], "change_of_Löwdin_charge_e": -0.23, "back_bonds_an_atom": {"before": 3.0, "kept": 3.0}, "kept_back_bonds": {"to": "O", "length_Å": [1.687, 1.764], "ICOHP_eV": [-6.94, -5.93], "ICOBI": [0.701, 0.559]}}, {"atoms": "1 Al, bonded to 2 Cl of the added atoms", "rise_Å": 0.63, "Bader_charge_e": [2.55, 2.56], "change_of_Löwdin_charge_e": -0.27, "back_bonds_an_atom": {"before": 3.0, "kept": 3.0}, "kept_back_bonds": {"to": "O", "length_Å": [1.687, 1.81], "ICOHP_eV": [-6.94, -5.63], "ICOBI": [0.701, 0.529]}}, {"atoms": "2 Al, bonded to 3 Cl of the added atoms", "rise_Å": 1.2, "Bader_charge_e": [2.55, 2.54], "change_of_Löwdin_charge_e": -0.43, "back_bonds_an_atom": {"before": 3.0, "kept": 1.0, "broken": 2.0, "new": {"O": 2.0}}, "kept_back_bonds": {"to": "O", "length_Å": [1.687, 1.938], "ICOHP_eV": [-6.94, -3.97], "ICOBI": [0.701, 0.35]}}, {"atoms": "2 lifted Al, bonded to 4 Cl of the added atoms", "rise_Å": 4.05, "Bader_charge_e": [2.55, 2.47], "change_of_Löwdin_charge_e": -0.57, "back_bonds_an_atom": {"before": 3.0, "kept": 0.0, "broken": 3.0}}, {"atoms": "13 O, bonded to 1 H of the added atoms", "rise_Å": -0.02, "Bader_charge_e": [-1.71, -1.51], "change_of_Löwdin_charge_e": 0.12, "back_bonds_an_atom": {"before": 3.0, "kept": 2.2, "broken": 0.8, "new": {"Al": 0.1}}, "kept_back_bonds": {"to": "Al", "length_Å": [1.827, 1.895], "ICOHP_eV": [-5.44, -4.81], "ICOBI": [0.453, 0.394]}}], "broken_back_bonds_in_the_cell": 10, "held_by_hydrogen_bonds_alone": {"HCl": 1}}, "levels_eV": {"about": "The edges are the highest filled and lowest empty levels on the mesh, from the vacuum over the top face. The whole slab's are often states of its untreated back, so the upper half's take only levels with a third or more of their weight above about the starting slab's middle, and can jump by 1 eV or more as a level crosses that share. They are a thin slab's, which may be surface states, and aren't the bulk's ionisation energy or electron affinity.", "edges": {"r²SCAN+rVV10": {"before": {"whole_slab": [-6.65, -1.29], "upper_half": [-6.65, -1.29]}, "after": {"whole_slab": [-8.23, -3.22], "upper_half": [-8.23, -2.22]}}, "HSE06": {"before": {"whole_slab": [-7.37, -1.19], "upper_half": [-7.37, -1.19]}, "after": {"whole_slab": [-8.87, -3.23], "upper_half": [-8.87, -2.07]}}}, "rise_of_the_vacuum_level_over_the_held_atoms'_potential": {"r²SCAN+rVV10": 2.02, "RPBE": 2.04, "rev-vdW-DF2": 1.87, "HSE06": 2.12}}, "other_structures": {"others_that_r²SCAN+rVV10_relaxed_to_within_0.01_to_0.2_eV_a_cell": 4}, "structure": {"about": "Relaxed in r²SCAN+rVV10, in Cartesian Å, and without its 63 deepest atoms.", "cell": [[12.576, 0.0, 0.0], [-6.288, 10.891, 0.0], [0.0, 0.0, 26.0]], "added": ["Cl -0.70 8.94 14.36", "Cl 1.74 2.66 14.29", "Cl 0.24 5.75 13.95", "Cl 5.48 2.90 11.72", "Cl -0.60 3.06 11.65", "Cl -2.05 6.87 11.63", "H 6.72 3.31 11.61", "Cl 2.40 4.76 11.50", "Cl 1.26 8.02 11.43", "Cl 8.66 4.09 11.41", "Cl 4.34 9.46 11.34", "Cl 5.50 6.37 11.24", "Cl -4.99 8.95 11.23", "Cl -1.07 10.30 11.18", "Cl 8.33 0.44 11.09", "H 0.74 4.36 9.55", "H 1.66 6.55 9.55", "H -1.60 3.22 9.54", "H -1.51 6.34 9.53", "H 5.29 2.79 9.51", "H 3.01 4.60 9.51", "H 5.93 5.11 9.50", "H 2.56 1.75 9.50", "H -2.17 10.87 9.46", "H 4.32 6.42 8.70", "H 0.35 2.11 8.68", "H -0.08 7.94 8.65", "H 5.99 0.81 8.54"], "others": ["Al 0.94 3.92 12.84", "Al -0.45 7.61 12.79", "Al 5.52 8.14 9.98", "Al 0.72 9.93 9.95", "Al 3.60 10.47 9.39", "Al 8.81 4.20 9.30", "Al -4.41 8.86 9.16", "O 2.25 9.40 8.78", "O -2.07 3.62 8.78", "O 4.26 7.40 8.69", "O 5.14 9.71 8.68", "O 6.77 7.81 8.65", "O -0.20 8.92 8.62", "O 8.70 5.78 8.61", "O 0.62 4.24 8.60", "O 1.57 6.71 8.60", "O -0.43 1.54 8.60", "O -1.27 6.26 8.59", "O -2.93 8.24 8.59", "O 2.44 2.00 8.58", "O 3.24 4.68 8.57", "O 7.71 3.09 8.57", "O 5.15 2.63 8.56", "O 6.87 0.37 8.56", "O -4.73 10.44 8.54", "O 6.05 5.13 8.54", "O 9.66 1.08 8.54", "O -2.14 10.87 8.49", "Al 2.68 7.86 7.78", "Al -6.27 10.88 7.77", "Al 8.13 1.58 7.75", "Al -0.88 4.71 7.74", "Al 3.61 3.10 7.74", "Al 7.20 6.23 7.73", "Al -1.82 9.30 7.69", "Al -2.72 6.75 7.48", "Al 6.31 3.62 7.43", "Al 1.81 5.19 7.43", "Al 2.69 0.51 7.40", "Al 10.79 2.01 7.37", "Al 5.40 8.33 7.26", "Al 0.89 9.88 7.19", "O -2.28 5.14 6.51", "O -0.64 3.23 6.51", "O 3.78 8.77 6.51", "O 2.99 6.37 6.50", "O 1.31 8.27 6.48", "O 0.22 5.63 6.48", "O 8.28 7.20 6.48", "O -1.51 7.89 6.48", "O 2.21 3.60 6.47", "O 6.71 2.01 6.46", "O 5.79 6.72 6.46", "O 9.23 2.52 6.46", "O 4.71 4.06 6.46", "O 11.21 0.44 6.45", "O 1.11 0.96 6.45", "O 3.86 1.67 6.45", "O 7.45 4.79 6.44", "O 6.57 9.45 6.44", "O 8.37 0.11 6.44", "O -0.69 10.29 6.42", "O -3.17 9.82 6.42", "Al 0.90 2.60 5.63", "Al 4.49 5.69 5.63", "Al 8.98 4.16 5.62", "Al -0.01 7.24 5.61", "Al 5.37 1.06 5.60", "Al -4.47 8.81 5.59", "Al 3.61 10.39 5.58", "Al -0.90 4.66 5.17", "Al 3.59 3.11 5.16", "Al 2.70 7.76 5.16", "Al 0.02 0.01 5.16", "Al 7.19 6.22 5.15", "Al 8.08 1.57 5.15", "Al -1.80 9.34 5.13"]}, "second_search": {"method": "A random sample of series was searched again, twice as hard and from another seed, with the same DFT. The rest of this record is the first search's.", "lowest_structure_in_r²SCAN+rVV10": "Back bonds broken in the cell: 8. Added atoms that lie beneath a neighbour, other than H on N, O or a halogen: 4. Atoms other than H, N, O, S and halogens that lie over 1.2 Å from the starting places that they best match: 3 Al (up to 5.5 Å; 3 lifted by over 1.5 Å, and at most 4.1). Still whole: 1 of the 14 HCl. Formed, and still on the surface: 1 H₂O (1 bonded to an atom of the surface).", "mean_energy_of HCl(g) → HCl(surface, split or whole), eV": {"r²SCAN+rVV10": -1.24, "RPBE": -0.79, "rev-vdW-DF2": -1.13}, "rise_of_the_vacuum_level_eV": {"r²SCAN+rVV10": 2.47, "RPBE": 2.47, "rev-vdW-DF2": 2.29}}, "run_times": ["r²SCAN+rVV10 relaxation of the starting surface in our DFT code, with other functionals' single points (140 atoms): 652 s on 16 vCPUs (AMD EPYC).", "r²SCAN+rVV10 relaxations of a gas in our DFT code, with other functionals' single points, 3 runs (2 to 4 atoms): 64 to 800 s each on 8 vCPUs (AMD EPYC).", "relaxations with the treatment undone, on the learned potential PET-MAD-S (1.6): 132 s on 16 vCPUs (AMD EPYC 9755).", "HSE06 single points in our DFT code, from r²SCAN+rVV10's states (140 atoms): 32 s on one H200.", "basin hopping on the learned potentials PET-MAD-XS and PET-MAD-S (1.6), 5 runs (168 atoms): 6,092 to 14,176 s each on 16 vCPUs (AMD EPYC, Intel Xeon).", "basin hopping on the learned potentials PET-MAD-XS and PET-MAD-S (1.6), 2 runs (168 atoms): 8,721 to 12,903 s each on 32 vCPUs (AMD EPYC).", "random changes to structures, with no calculation, 2 runs: 10 to 11 s each on 4 vCPUs (AMD EPYC).", "relaxations with a learned potential, and not DFT, 6 runs (168 atoms): 2 to 25 s each on one shared H100.", "r²SCAN+rVV10 relaxations of a coverage's candidates in our DFT code, with other functionals' single points, 2 runs (168 atoms): 2,360 to 2,798 s each on 16 vCPUs (AMD EPYC).", "r²SCAN+rVV10 relaxations of the surfaces that products leave behind, in our DFT code, with other functionals' single points (164 atoms): 3,346 s on 16 vCPUs (Intel Xeon).", "HSE06 single points in our DFT code, from r²SCAN+rVV10's states (168 atoms): 2,234 s on 32 vCPUs (Intel Xeon)."]}